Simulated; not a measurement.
{"formula": "Y2RuIrGe2", "space_group": "Pmc2_1", "property": "optical response and colour of a metal", "method": {"name": "r²SCAN", "program": "dft", "known_error": "In our tests on 21 metals, its reflectance near 633 nm missed the measured one by 4 percentage points in the median, but by 19 to 28 in copper, TiN and AuAl₂, and in an earlier test by 38 in VN."}, "notes": ["The spectrum is that of independent particles, without local fields or spin–orbit coupling. The free electrons' damping isn't calculated, but taken as 0.1 eV. The transitions between bands are smeared by 0.1 eV, and their lifetimes, which would smooth peaks and dips, are left out.", "A reflectance is a flat surface's at normal incidence, and the colour is that of its mirror reflection in daylight. They and ε are means over polarisations. The film is free-standing and has that mean ε, and the sunlight is AM1.5G. The sphere is far smaller than the wavelength, and a value for a range is a mean over photon energy.", "The lowest plasmon is taken as the first energy at which ε₁ rises through zero with an ε₂ under 2, or under 5 if that zero is sharp. The strongest peak of energy loss can lie far higher. Over 8 eV ε₁ often grazes zero, so the plasmon can be many eV wide, and another zero could have counted. Its energy hasn't been tested against measurement."], "structure": {"cell": {"a": 4.352, "b": 7.381, "c": 6.97}, "sites": [["Y", "2a", 0, 0.059, 0], ["Y", "2b", 0.5, 0.4415, 0.0129], ["Ru", "2a", 0, 0.312, 0.66], ["Ir", "2b", 0.5, 0.186, 0.3481], ["Ge", "2a", 0, 0.3622, 0.3035], ["Ge", "2b", 0.5, 0.1452, 0.7105]], "relaxed_in": "r²SCAN", "starting_structure": "a guess, made by putting other elements into another crystal's structure, and relaxing or resizing it with learned potentials"}, "values": {"unscreened_plasma_energy_of_free_electrons_eV": 2.3, "least_unscreened_plasma_energy_over_polarisations_eV": 1.56, "polarisation_of_plasmon_and_onset": "along a", "lowest_plasmon_eV": 17.0, "interband_onset_eV": null, "reflectance_percent": {"450 nm": 44, "550 nm": 45, "633 nm": 44, "650 nm": 44}, "permittivity_at_633_nm": {"ε1": 6.5, "ε2": 15}, "interband_ε2": {"0.5 eV": 43, "0.75 eV": 29, "1 eV": 23, "1.25 eV": 24, "1.5 eV": 22, "2 eV": 15, "3 eV": 14, "5 eV": 9.5}, "colour_CIELAB": {"L*": 73, "a*": 0, "b*": 1, "C*": 1}, "sunlight_absorbed_by_an_opaque_piece_percent": 51, "daylight_through_a_10_nm_film_percent": 28, "width_of_hyperbolic_range_eV": 0.0, "absorption_of_a_small_sphere_in_water_um2_per_um3": {"400 to 700 nm": 13, "700 to 1350 nm": 5.4}, "mean_interband_ε2_from_800_to_2500_nm": 27}, "ground_state": {"method": "r²SCAN", "program": "dft", "energy_above_hull_meV_per_atom": 15, "magnetic_order": "none"}, "notes_on_the_results": {"notes": ["The free electrons' plasma energy is 2.30 eV (3.0 along a, 2.2 along b and 1.6 along c). The plasmon is given for light polarised along a, where the crystal conducts best. That polarisation's ε₁ first rises through zero at 0.87 eV, but with an ε₂ of 21 that is too damped to count as a plasmon. The lowest zero that is sharp, or has little loss, is the plasmon at 17.00 eV.", "For light polarised along a, the ε₂ of the transitions between bands is already over 1 at 0.3 eV, the lowest energy that is looked at, so no onset is given. A clear window, in which it stays under 1 just above the plasmon, is looked for only where the plasmon lies under 5 eV.", "At 633 nm, depending on the polarisation, it reflects 45% along a, 47% along b and 40% along c, a contrast of 7 points.", "The absorption of a small sphere of it in water has no strong, clear peak between 0.5 and 5 eV, but rises to 43 μm² per μm³ by 5 eV. The sphere's plasmon needs ε₁ near −3.5 and a small ε₂.", "From 0.3 eV, the lowest energy that is looked at, to 0.90 eV, ε₁ is negative for one polarisation and positive for another, and that is the widest of several such stretches. But to count as hyperbolic it has to be larger in size than ε₂ in both, and no such range is 0.05 eV wide. Within that stretch it comes nearest at 0.44 eV, where ε is −30 + 57i along a, 22 + 71i along b and 25 + 25i along c."]}, "run_times": {"this_property": ["r²SCAN single point with independent-particle optics (12 atoms, 280 k-points, 140-point k-mesh for the optics, 190 bands, k·p interpolation between the k-points): 3.0 min on 4 vCPUs (AMD EPYC)."]}}